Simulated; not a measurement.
{"material": "HfGe₂ on F-terminated diamond(001)", "family": "contacts to diamond", "design": {"semiconductor": "diamond", "face": "(001)", "contact": "HfGe2", "termination": "F"}, "method": "Our DFT code. The contact is strained by up to 7% to fit the semiconductor's face, in up to eight orientations. For each, the learned potential PET-MAD searches where the two crystals end and how their outer atoms lie. Cells are ranked by its interface energy plus its energy for straining 1 nm of the contact. The lowest four, of those within 0.4 J/m² of the lowest, are relaxed in r²SCAN with PAW at 480 eV. Each alternates semiconductor and contact, with no vacuum and two interfaces, which are searched separately. Unless the face is polar, its barrier is the mean of the two. The electrostatic potential in the semiconductor's middle places the bulk's HSE06 band edges against r²SCAN's Fermi level, and the result is the mean over the cells. A cell's k-mesh is shifted to leave out the zone's centre and its other high-symmetry points, so that r²SCAN's narrow gap holds the Fermi level back less. VASP supplied the edges' small steps from the k-mesh to the true extrema, and the valence edge's rise by spin–orbit coupling.", "check_against_measurements": {"summary": "This method failed its comparison with measurements on such contacts. Against published hole barriers of 38 contacts on bare or terminated diamond, it was 0.62 eV off (root mean square), and 0.31 eV too high on average. The difference between two contacts or terminations was 0.66 eV off, which ties with the 0.67 eV of predicting none. Compounds and interface energies are unchecked. That comparison came before terminated faces were made to keep their order, and a rerun of most of those cases was no better. The calculated gap is 5.30 eV, against a measured 5.47 (as quoted by Baumann and Nemanich, Journal of Applied Physics 83, 2072, 1998). So these values are this method's, and aren't known to be a real contact's.", "properties": {}}, "no_result": "1 of its 1 searches gave no sound cell, as atoms overlapped or sank too deep into the semiconductor, no metal was left, the terminated face lost its order, or their runs were lost.", "run_times": ["structure search with the learned potential PET-MAD, 2 runs (119 to 127 atoms): 1,097 to 1,101 s each on 16 vCPUs (AMD EPYC)."]}